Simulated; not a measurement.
{"formula": "SrAl2Si2O8", "space_group": "P-3c1", "property": "refractive index and optical absorption", "method": {"name": "r²SCAN by independent particles, moved to HSE06's gap, without excitons, local fields, phonons or spin–orbit coupling", "program": "dft", "known_error": "In our tests on 54 crystals with direct gaps over 1.2 eV, it missed the refractive index measured below the gap by 3% on average, while Abbe numbers were about a quarter too high, and absorption near the edge was often only half the measured."}, "notes": ["The onsets share the error of HSE06's gap. In our tests on 19 crystals other than halides to which it gave over 6 eV, HSE06 missed the measured gap, mostly an edge of absorption, by 0.65 eV on average, and was usually too narrow.", "The remaining notes are on the crystal's structure and ground state.", "The gap in r²SCAN is typically 20 to 30% too narrow, by our tests."], "values": {"refractive_index_at_long_wavelengths": 1.55, "electronic_permittivity": 2.41, "refractive_index_at_589_nm": 1.56, "refractive_index_at_589_nm_by_polarisation": {"across c": 1.56, "along c": 1.57}, "birefringence_at_long_wavelengths": 0.006, "birefringence_at_589_nm": 0.006, "abbe_number": 76, "onset_of_direct_absorption_at_1_per_μm_eV": 7.31, "onset_above_band_gap_eV": 0.74, "onset_of_direct_absorption_at_10_per_μm_eV": 8.26, "direct_absorption_at_589_nm_per_μm": 0, "efficiency_of_an_ideal_solar_cell_0.5_μm_thick_by_direct_absorption_percent": 0.0}, "measured": ["Measured on SrAl2Si2O8 (phase not stated): refractive index 1.582 (at 589 nm, middle principal value, synthetic fibres, feldspar structure uncertain).", "Measured on SrAl2Si2O8 (phase not stated): refractive index 1.582 (at 589 nm, middle principal value).", "Measured on SrAl2(SiO4)2 (C2/c): refractive index 1.5741 (at 589 nm, least principal value, immersion).", "Measured on SrAl2Si2O8 (phase not stated): refractive index 1.586 (at 589 nm, greatest principal value)."], "structure": {"cell": {"a": 5.195, "c": 15.22}, "sites": [["Sr", "2b", 0, 0, 0], ["Al", "4d", "1/3", "2/3", 0.1446], ["Si", "4d", "1/3", "2/3", 0.3606], ["O", "4d", "1/3", "2/3", 0.2565], ["O", "12g", 0.0124, 0.41, 0.3993]], "relaxed_in": "r²SCAN", "starting_structure": "a calculated one from the Materials Project"}, "ground_state": {"method": "r²SCAN", "program": "dft", "energy_above_hull_meV_per_atom": 8, "magnetic_order": "none"}, "notes_on_the_results": {"notes": ["Every transition is moved up by 1.13 eV, which makes the least direct gap 6.57 eV, as in HSE06. That is also its band gap.", "The transition across r²SCAN's least direct gap, at Γ, is weak: its Kane energy 2|p|²/m is 0.14 eV, as a mean over polarisations (0.21 across c and 0.00 along c). That is summed over the 2 transitions within about 0.03 eV of the lowest. The first transition at that point whose mean Kane energy is 1 eV or more lies 1.21 eV higher.", "Direct absorption that is under 1 per μm, but can still matter in a thick piece, begins at the least direct gap of 6.57 eV.", "Some polarisation reaches 1 per μm at 7.22 eV, and at 7.81 eV all of them do, a spread of 0.59 eV. By axis, it is first reached at 7.22 eV across c and 7.81 eV along c.", "Up to 14 eV, the mean ε₂, smoothed, has peaks of 2.1 at 10.1 eV, 3.0 at 11.2 eV and 2.1 at 13.1 eV.", "The remaining notes are on the crystal's structure and ground state.", "The crystal lies 8 meV per atom above another structure of this formula, one from OQMD in space group P2_1/c."]}, "run_times": {"this_property": ["HSE06 single point with band energies (26 atoms, 36 k-points, bands at 3 k-points): 35 s on 16 vCPUs (AMD EPYC).", "r²SCAN single point with independent-particle optics, 2 runs (26 atoms, 72 k-points): 29 s (1 k-point for the optics, 59 empty bands) and 17 min (87 empty bands) on 4 vCPUs (AMD EPYC).", "Together these used 81 vCPU-minutes."]}}